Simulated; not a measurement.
{"formula": "MnAl5", "space_group": "Pmma", "property": "magnetic moments under pressure", "method": {"name": "r²SCAN, from cells of slightly less and more volume with the shape and atoms relaxed, at 0 K", "program": "dft", "known_error": "In our tests of r²SCAN on three strongly magnetic metals, the net moment's fall with pressure was within 12% of the measured one in two of them, but three times too small in YFe₂, and in 29 crystals whose d ln m/d ln V was 1 or more, another meta-GGA found no magnetic order in half, and typically differed by a factor of two in the rest."}, "notes": ["The remaining notes are on the crystal's structure and ground state.", "r²SCAN can give a metal moments that are too large, or that the real one lacks, and can choose the wrong order."], "caution": "The crystal's structure or ground state is in some doubt; see the notes after the results.", "structure": {"cell": {"a": 8.575, "b": 2.938, "c": 7.29}, "sites": [["Mn", "2e", 0.25, 0, 0.1801], ["Al", "2a", 0, 0, 0], ["Al", "2e", 0.25, 0, 0.5402], ["Al", "2f", 0.25, 0.5, 0.8737], ["Al", "4j", 0.0311, 0.5, 0.3221]], "relaxed_in": "r²SCAN", "starting_structure": "a calculated one from the Alexandria database"}, "values": {"log_moment_slope_with_log_volume": 1.79, "hydrostatic_bulk_modulus_GPa": 83.9}, "ground_state": {"method": "r²SCAN", "program": "dft", "energy_above_hull_meV_per_atom": 86, "magnetic_order": "antiferromagnetic"}, "notes_on_the_results": {"notes": ["With 2% less and more volume (steps of 0.02 in ln V), and the shape and atoms relaxed, in the same magnetic order, the pressure changes by +1.74 and −1.62 GPa, which is a bulk modulus of 83.9 GPa. Each 1% of volume changes a by 0.26%, b by 0.51% and c by 0.23%.", "The integral of the spin density's size, which is 0.56 μB per atom, changes by −3.80% when squeezed and by +3.35% when stretched, so d ln m/d ln V is 1.79.", "The remaining notes are on the crystal's structure and ground state.", "In its magnetic order, a distortion shifts atoms by up to 0.01 Å, which is averaged out in the structure that is given."]}, "run_times": {"this_property": ["r²SCAN relaxation in a fixed cell, 9 runs (24 atoms, 240 k-points, spin-polarised): from 16 s (1 step) to 89 s (4 steps) on 16 vCPUs, summing to 8.2 min."]}}